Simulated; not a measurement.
{"formula": "CaZn(CO3)2", "space_group": "R-3", "property": "point defect", "of": {"defect": "Li on Zn's site"}, "method": {"name": "DD-RSH-CAM supercell at one k-point, with the atoms held where r²SCAN left them after a search in PBEsol, and corrected for its size", "program": "VASP 6.6.1, with our DFT code for the band gap and the permittivities, and pydefect 0.10.1 for the correction", "known_error": "Four deep acceptors' levels were 0.4 to 1.2 eV deeper than measured."}, "notes": ["Charges from +1 to −1 were calculated, in a supercell of 80 atoms whose images lie 9.6 Å apart. There, at one mean-value k-point, away from Γ, VASP relaxed eight defect structures with PBEsol, and then, with r²SCAN, the best at each charge that the defect held. A relaxation stops, often at its first step in the second functional, once it is predicted to gain under 4 meV more in the first or 8 meV in the second, and that gain is counted. One that runs out of steps may have up to 50 meV left. The size correction (after Kumagai and Oba) uses a static permittivity of 8.0 to 9.9 by axis.", "Only the nearest neighbours are listed, so longer bonds may be left out.", "In our tests on nine oxides of Zn, Cd or main-group metals, DD-RSH-CAM's gap was always wider than the measured one, by 0.7 eV on average. So this gap may be too wide, and levels may lie nearer one edge or both than is given.", "The remaining notes are on the crystal's structure and ground state.", "The gap in r²SCAN is typically 20 to 30% too narrow, by our tests."], "caution": "Some of these results are doubtful; see the notes after them.", "values": {"host_band_gap_eV": 8.97, "stable_charges": [0, -1], "further_charges_may_be_stable": true, "transition_levels": [{"charges": "0/-1", "above_valence_band_eV": 2.17, "below_conduction_band_eV": 6.8}]}, "structure": {"cell": {"a": 4.812, "c": 16.017}, "sites": [["Ca", "3a", 0, 0, 0], ["Zn", "3b", 0, 0, 0.5], ["C", "6c", 0, 0, 0.2423], ["O", "18f", 0.0275, 0.2799, 0.2436]], "relaxed_in": "r²SCAN", "starting_structure": "a calculated one from the Materials Project"}, "ground_state": {"method": "r²SCAN", "program": "our DFT code", "energy_above_hull_meV_per_atom": 1, "magnetic_order": "none"}, "notes_on_the_results": {"notes": ["VASP then ran DD-RSH-CAM on three of the defect's structures and on the perfect cell, with the atoms held. Those are the states that were stable in r²SCAN or might become so, and the hybrid hasn't tested any other charge. The valence-band top is the perfect cell's highest level, moved by r²SCAN's step from its k-point to the true top, and the gap of 9.0 eV is DD-RSH-CAM's by our DFT code. DD-RSH-CAM's share of exact exchange falls from 100% at short range to 34% at long range, which is the inverse of the crystal's electronic permittivity, and is half way between at 0.3 Å.", "As the Fermi level rises through the gap, the defect's charge goes from 0 to −1. (0/−1) lies 2.17 eV above the valence-band top and 6.80 eV below the conduction-band bottom. No positive state was found to be stable in the gap (but no starting structure put a second hole into the first one's distortion).", "Counting from the valence-band top, the study from r²SCAN's energies, in HSE06's gap of 6.2 eV, has (0/−1) at 1.45 eV. That puts (0/−1) 4.73 eV below HSE06's conduction-band bottom. That study's energy at a charge of 0 isn't plain r²SCAN's, whose self-interaction tends to spread a carrier. The trapped hole's energy is taken from its orbital, as calculated in the same structure without that carrier.", "At a charge of −1, it has 6 O at 2.12 to 2.15 Å, where Zn had 6 O at 2.10 Å. At a charge of 0, with one unpaired electron and 69% of the atoms' spin on one O, it has 5 O at 1.98 to 2.22 Å, where Zn had 6 O at 2.10 Å (of which 1 O is now 2.42 Å away).", "At a charge of 0, DD-RSH-CAM leaves a force of 3.4 eV/Å, net of any in the perfect cell, on an atom, so that state might gain up to some tenths of an eV by relaxing. With self-interaction taken out, the study in r²SCAN traps a hole 1.45 eV from the valence-band top, at a charge of 0. Methods can differ by half an eV or more on such a carrier, even on one structure."]}, "run_times": {"this_property": ["Our DFT code, r²SCAN DFPT permittivity and Born charges with their ground state (10 atoms, 98 k-points, further k-points of its own for the field's response): 5 s on 16 vCPUs (AMD EPYC).", "Our DFT code, RPA@r²SCAN dielectric matrix at one q-point with its ground state (10 atoms, 4 k-points, 961 empty bands, 150 eV screening cutoff): 5 s on 16 vCPUs (AMD EPYC).", "Our DFT code, DD-RSH-CAM single point (10 atoms, 4×4×4 k-mesh): 17 s on 16 vCPUs (AMD EPYC).", "Our DFT code, DD-RSH-CAM's screened stand-in single point with band energies (10 atoms, 4×4×4 k-mesh, bands at 2 k-points): 22 s on 16 vCPUs (AMD EPYC).", "Our DFT code, r²SCAN single point (10 atoms, 98 k-points): 5 s on 4 vCPUs (AMD EPYC).", "Our DFT code, HSE06 single point with band energies (10 atoms, 4×4×4 k-mesh, bands at 2 k-points): 18 s on 16 vCPUs (AMD EPYC).", "Our DFT code, r²SCAN single point with band energies (10 atoms, 196 k-points, bands at 4 k-points): 7 s on 4 vCPUs (AMD EPYC).", "Our DFT code, r²SCAN DFPT Γ-point phonons, permittivity and Born charges with their ground state (10 atoms, 98 k-points, further k-points of its own for the field's response): 14 s on 16 vCPUs (AMD EPYC).", "pydefect, finite-size charge corrections, 15 runs: 2 to 3 s each on 4 vCPUs (AMD EPYC), summing to 33 s.", "Its runs, timed or not, include those on the perfect crystal, and the semilocal search for the defect's structures."]}}